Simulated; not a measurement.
{"formula": "Y8CoIn3", "space_group": "P6_3mc", "property": "dilute substitutional solute", "of": {"solute": "Cu"}, "method": {"name": "r²SCAN supercell, relaxed in a fixed cell and corrected for its strain", "program": "dft", "known_error": "In pure non-magnetic metals, plain r²SCAN missed 22 measured heats of solution by 0.13 eV on average and up to 0.5, 32 changes of volume by 0.6 Å³ and up to 3.8, with transition metals' the worst, and 18 bindings with a vacancy by 0.07 eV and up to 0.2, and all three heats at saturation were 0.3 to 0.7 eV too high; no compound was checked; no magnet was checked in this functional."}, "notes": ["An element's sites are numbered in the order in which the structure lists them.", "The remaining notes are on the crystal's structure and ground state.", "r²SCAN can give a metal moments that are too large, or that the real one lacks, and can choose the wrong order."], "caution": "Some of these results are doubtful; see the notes after them.", "structure": {"cell": {"a": 10.382, "c": 7.076}, "sites": [["Y", "2a", 0, 0, 0], ["Y", "2b", "1/3", "2/3", 0.0982], ["Y", "6c", 0.177, 0.823, 0.7787], ["Y", "6c", 0.4647, 0.5353, 0.4868], ["Co", "2b", "1/3", "2/3", 0.7117], ["In", "6c", 0.1636, 0.8364, 0.2383]], "relaxed_in": "r²SCAN", "starting_structure": "a calculated one from the Materials Project"}, "values": {"replaces": "Co", "heat_of_solution_from_its_element_eV": -0.48, "chemical_potential_of_the_replaced_atom_for_that_heat_from_its_element_eV": -0.69, "heat_of_solution_at_saturation_eV": 0.05, "change_of_volume_Å3_per_solute_atom": 5.0}, "ground_state": {"method": "r²SCAN", "program": "dft", "energy_above_hull_meV_per_atom": 0, "magnetic_order": "antiferromagnetic"}, "notes_on_the_results": {"notes": ["One atom of Cu took the place of one of Co or In or Y in an antiferromagnetic supercell of 48 atoms that repeats every 10.4 Å, and the atoms were relaxed in the fixed cell. Each of 12 unlike sites was calculated.", "Its heat of solution on Co is −0.48 eV, counted from fcc Cu (space group Fm-3m), so dissolving it gives off heat. That is for the growth of the host that favours the solute most, with a chemical potential, counted from the element at 0 K, of −0.69 eV for Co, in equilibrium with elemental Y and solid Y₂In from the Materials Project. The heat would be −0.48 eV on Co, −0.14 eV on In, −0.13 eV on In, 0.99 eV on Y3, 0.99 eV on Y3, 1.17 eV on Y4, 1.17 eV on Y4, 1.43 eV on Y2, 1.46 eV on Y2, 1.85 eV on Y1 and 1.86 eV on Y1, in the growth that favours each. So those differences needn't be site preferences. The Cu prefers the site of Co to that of In by 0.48 eV where the host is grown poorest in Co, the site of In to that of Co by 0.07 eV where it is poorest in In, and the site of Co to that of In by 0.17 eV where it is poorest in Y. At saturation the heat on Co is 0.05 eV, with chemical potentials, counted from the elements at 0 K, of −0.49 eV for Cu and −0.65 eV for Co, in equilibrium with solid Y₈CuIn₃ (structure by analogy). That heat depends on how stable solid Y₈CuIn₃ really is, for which only a predicted structure was used. The higher the heat at saturation, the less dissolves.", "With the Cu on Co, relaxing moves the nearest atoms: 7 Y by 0.06 Å outwards on average. The Cu stays on the site, and as nearest neighbours has 7 Y at 2.76 to 2.95 Å. By the cell's stress and the host's bulk modulus, each atom of Cu would swell the crystal by 5.0 Å³, or 18% of a mean atom's volume. The Cu itself has next to no moment. The cell has a net moment of 0.18 μB.", "On Co the Cu would change the volume by +5.0 Å³, and has 7 Y at 2.76 to 2.95 Å. On In it would change the volume by −11.8 Å³, and has 8 Y at 2.91 to 3.57 Å. On In it would change the volume by −11.9 Å³, and has 8 Y at 2.91 to 3.57 Å. On Y3 it would change the volume by −17.0 Å³, ends 0.57 Å off the site, and has 1 Co at 2.59 Å, 1 In at 2.90 Å and 1 Y at 3.04 Å.", "No site between the atoms was calculated. Each cell was relaxed again after the Cu had been pushed 0.3 Å off its place, so that no symmetry could hold it. That gained no more than 0.02 eV. A lower form may still have been missed. Zero-point motion and the entropy of vibrations are left out.", "Only the neutral solute was calculated. The host's bands only touch or overlap slightly, so the real crystal may have a gap, and a charged solute may then cost less."]}, "run_times": {"this_property": ["Choice of a supercell: 2 s on 16 vCPUs (AMD EPYC).", "r²SCAN single point, 39 runs (48 atoms, spin-polarised): from 61 s (18 k-points) to 27 min (144 k-points) on 16 vCPUs, summing to 3.5 h.", "r²SCAN relaxation in a fixed cell, 36 runs (48 atoms, 18 k-points, spin-polarised): from 84 s (5 steps) to 8.8 min (8 steps) on 16 vCPUs, summing to 2.3 h.", "Together these used 93 vCPU-hours.", "Its runs, timed or not, include those on the perfect crystal, but not any shared ones behind its elements' energies and its competing phases."]}}